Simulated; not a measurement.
{"formula": "CaPt2In5", "space_group": "Immm", "property": "relaxed structure and formation energy", "method": {"name": "r²SCAN", "program": "our DFT code", "known_error": "On alloys and other crystals with few anions or none in our tests, it missed measured formation enthalpies by 0.05 eV per atom and volumes by 1.5% on average. Its competing phases and elements may have used any of our builds. Put on one zero, their energies agreed within 0.13 meV per atom in nine of ten, but about one magnetic run in fifty ended in another state."}, "notes": ["A learned potential took the relaxation's first steps, and DFT finished it. No distortion of lower symmetry was looked for, except any that an order of spins or orbitals brings, so the crystal may be unstable against one.", "The values with spin–orbit coupling rest on a further run, with no atom moved. All the others leave it out. In our tests on six compounds, our DFT code and VASP differed by 0.01 eV per atom on average in the coupling's effect on the formation energy.", "The hull is built from a list of measured and predicted phases of these elements, in the same method. Most of those were relaxed by a learned potential and then loosely by DFT, which in a few left the potential's cell as it was.", "In our tests the cohesive energies of 22 transition metals missed by 0.4 eV per atom on average, and a compound carries its elements' errors in proportion.", "The states at the Fermi level are averaged over about 0.1 eV.", "A label such as In1 counts that element's sites, in the structure's order.", "The formation energy is relative to fcc Ca, fcc Pt and tetragonal In.", "Our list of phases has no other structure of this formula, so none was compared."], "structure": {"cell": {"a": 4.239, "b": 8.212, "c": 10.526}, "sites": [["Ca", "2a", 0, 0, 0], ["Pt", "4j", 0.5, 0, 0.2474], ["In", "2d", 0.5, 0, 0.5], ["In", "8l", 0, 0.1956, 0.3482]], "relaxed_in": "r²SCAN", "before_relaxation": {"source": "a calculated one from the Alexandria database", "space_group": "Immm", "cell": {"a": 4.237, "b": 8.349, "c": 10.594}, "sites": [["Ca", "2a", 0, 0, 0], ["Pt", "4j", 0.5, 0, 0.2448], ["In", "2d", 0.5, 0, 0.5], ["In", "8l", 0, 0.1957, 0.3486]]}}, "values": {"formation_energy_eV_per_atom": -0.58, "energy_above_hull_meV_per_atom": 79, "cohesive_energy_eV_per_atom": 3.76, "band_gap_eV": 0.0, "states_at_fermi_level_per_eV_per_atom": 0.29, "unenhanced_sommerfeld_coefficient_mJ_per_K2_per_mol_of_atoms": 0.68, "density_g_per_cm3": 9.1, "volume_Å3_per_atom": 22.9, "magnetic_order": "none", "formation_energy_with_spin_orbit_eV_per_atom": -0.566, "band_gap_with_spin_orbit_eV": 0.0, "states_at_fermi_level_with_spin_orbit_per_eV_per_atom": 0.29, "dimensions_of_bonding": 3, "is_polar": false, "nearest_neighbours_Å": {"Pt–In": 2.66, "Ca–Pt": 3.36}, "neighbours": {"Ca": "4 Pt at 3.36 Å and 8 In at 3.65 Å", "Pt": "7 In (1 at 2.66, 2 at 2.69 and 4 at 2.86 Å) and 2 Ca at 3.36 Å", "In1": "2 Pt at 2.66 Å (180° apart) and 8 In at 3.10 Å", "In2": "3 Pt (1 at 2.69 and 2 at 2.86 Å), 6 In at 3.09 to 3.21 Å and 2 Ca at 3.65 Å"}, "lowest_mixture_of_other_formulas": [{"formula": "PtIn2", "space_group": "Fm-3m", "share_of_atoms": 0.562, "formation_energy_eV_per_atom": -0.608, "structure_is_from": "the Materials Project"}, {"formula": "CaPtIn2", "space_group": "Cmcm", "share_of_atoms": 0.25, "formation_energy_eV_per_atom": -0.824, "structure_is_from": "the Materials Project"}, {"formula": "CaIn2", "space_group": "P6_3/mmc", "share_of_atoms": 0.188, "formation_energy_eV_per_atom": -0.594, "structure_is_from": "the Materials Project"}], "energy_above_that_mixture_meV_per_atom": 79}, "notes_on_the_results": {"notes": ["No moments survive from a start with parallel spins."]}, "run_times": {"relaxation_and_ground_state": ["The learned potential PET-MAD, first guess at the structure, which DFT may not use (8 atoms): 15 s on 4 vCPUs (AMD EPYC).", "Our DFT code, r²SCAN single point, 4 runs (8 atoms): from 6 s (192 k-points, light settings) to 26 s (540 k-points) on 4 vCPUs (AMD EPYC), summing to 52 s.", "Our DFT code, r²SCAN relaxation, 2 runs (8 atoms): 10 s (288 k-points, 5 steps) and 16 s (540 k-points, 4 steps) on 16 vCPUs (AMD EPYC).", "Our DFT code, r²SCAN single point with band energies (8 atoms, 288 k-points, bands at 192 k-points): 13 s on 16 vCPUs (AMD EPYC).", "Our DFT code, r²SCAN single point with density of states (8 atoms, 135 k-points, 1,080-point k-mesh for the density of states): 11 s on 16 vCPUs (AMD EPYC).", "Our DFT code, r²SCAN+SOC single point with density of states (8 atoms, 135 k-points, 1,080-point k-mesh for the density of states): 30 s on 16 vCPUs (AMD EPYC).", "Together these used 26 vCPU-minutes."]}}